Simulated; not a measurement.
{"formula": "Mg2Pd3Al5", "space_group": "Cmc2_1", "property": "relaxed structure and formation energy", "method": {"name": "r²SCAN", "program": "dft", "known_error": "On alloys and other crystals with few anions or none in our tests, it missed measured formation enthalpies by 0.05 eV per atom and volumes by 1.5% on average. Its competing phases and elements may have used any of our builds. Put on one zero, their energies agreed within 0.13 meV per atom in nine of ten, but about one magnetic run in fifty ended in another state."}, "notes": ["A learned potential took the relaxation's first steps, and DFT finished it. No distortion of lower symmetry was looked for, except any that an order of spins or orbitals brings, so the crystal may be unstable against one.", "The hull is built from a list of measured and predicted phases of these elements, in the same method. Most of those were relaxed by a learned potential and then loosely by DFT, which in a few left the potential's cell as it was.", "In our tests the cohesive energies of 22 transition metals missed by 0.4 eV per atom on average, and a compound carries its elements' errors in proportion.", "The states at the Fermi level are averaged over about 0.1 eV.", "A label such as Mg1 counts that element's sites, in the structure's order.", "The formation energy is relative to hcp Mg, fcc Pd (ferromagnetic in r²SCAN, unlike the real metal; the moments lower that metal by about 10 meV per Pd atom) and fcc Al.", "Our list of phases has no other structure of this formula, so none was compared."], "structure": {"cell": {"a": 4.247, "b": 24.367, "c": 6.339}, "sites": [["Mg", "4a", 0, 0.0281, 0], ["Mg", "4a", 0, 0.3056, 0.2415], ["Pd", "4a", 0, 0.126, 0.7714], ["Pd", "4a", 0, 0.273, 0.7527], ["Pd", "4a", 0, 0.4661, 0.8078], ["Al", "4a", 0, 0.0899, 0.3933], ["Al", "4a", 0, 0.199, 0.0508], ["Al", "4a", 0, 0.1995, 0.461], ["Al", "4a", 0, 0.3773, 0.5961], ["Al", "4a", 0, 0.4321, 0.1872]], "relaxed_in": "r²SCAN", "before_relaxation": {"source": "a calculated one from the Alexandria database", "space_group": "Cmc2_1", "cell": {"a": 4.276, "b": 24.588, "c": 6.37}, "sites": [["Mg", "4a", 0, 0.0278, 0], ["Mg", "4a", 0, 0.306, 0.2383], ["Pd", "4a", 0, 0.1255, 0.7726], ["Pd", "4a", 0, 0.273, 0.7513], ["Pd", "4a", 0, 0.4662, 0.8075], ["Al", "4a", 0, 0.09, 0.3932], ["Al", "4a", 0, 0.1993, 0.0481], ["Al", "4a", 0, 0.1991, 0.459], ["Al", "4a", 0, 0.3769, 0.5985], ["Al", "4a", 0, 0.4323, 0.1887]]}}, "values": {"formation_energy_eV_per_atom": -0.557, "energy_above_hull_meV_per_atom": 74, "cohesive_energy_eV_per_atom": 3.92, "band_gap_eV": 0.0, "states_at_fermi_level_per_eV_per_atom": 0.3, "unenhanced_sommerfeld_coefficient_mJ_per_K2_per_mol_of_atoms": 0.7, "density_g_per_cm3": 5.09, "volume_Å3_per_atom": 16.4, "magnetic_order": "none", "dimensions_of_bonding": 3, "is_polar": true, "nearest_neighbours_Å": {"Pd–Al": 2.51, "Mg–Pd": 2.71}, "neighbours": {"Mg1": "5 Pd (1 at 2.79, 2 at 2.88 and 2 at 2.89 Å), 8 Al at 2.91 to 3.37 Å and 2 Mg at 3.45 Å", "Mg2": "5 Pd (2 at 2.71, 2 at 2.86 and 1 at 3.20 Å) and 8 Al at 2.77 to 3.10 Å", "Pd1": "7 Al at 2.51 to 2.96 Å and 3 Mg (2 at 2.71 and 1 at 2.79 Å)", "Pd2": "7 Al at 2.57 to 2.73 Å and 3 Mg (2 at 2.86 and 1 at 3.20 Å)", "Pd3": "5 Al at 2.54 to 2.59 Å and 4 Mg (2 at 2.88 and 2 at 2.89 Å)", "Al1": "3 Pd (1 at 2.55 and 2 at 2.58 Å), 5 Al (1 at 2.70, 2 at 2.88 and 2 at 2.95 Å) and 2 Mg at 2.91 and 2.95 Å", "Al2": "4 Pd (1 at 2.51, 2 at 2.57 and 1 at 2.61 Å), 3 Al (1 at 2.60 and 2 at 2.84 Å) and 3 Mg (1 at 2.86 and 2 at 2.89 Å)", "Al3": "4 Pd (1 at 2.57, 2 at 2.59 and 1 at 2.66 Å), 2 Al at 2.60 and 2.70 Å and 3 Mg (2 at 2.77 and 1 at 2.93 Å)", "Al4": "4 Pd (1 at 2.55, 1 at 2.73 and 2 at 2.96 Å), 5 Al (2 at 2.84, 1 at 2.92 and 2 at 2.95 Å) and 3 Mg (1 at 2.85 and 2 at 3.19 Å)", "Al5": "4 Pd (1 at 2.54, 1 at 2.59 and 2 at 2.61 Å), 3 Al (2 at 2.88 and 1 at 2.92 Å) and 5 Mg (2 at 3.06, 1 at 3.10 and 2 at 3.37 Å)"}, "shortest_distances_of_other_pairs_Å": {"Pd–Pd": 3.57}, "lowest_mixture_of_other_formulas": [{"formula": "MgPdAl2", "space_group": "Pnma", "share_of_atoms": 0.4, "formation_energy_eV_per_atom": -0.548, "structure_is_from": "Alexandria"}, {"formula": "Mg2Pd2Al3", "space_group": "C2/m", "share_of_atoms": 0.35, "formation_energy_eV_per_atom": -0.603, "structure_is_from": "OQMD"}, {"formula": "Pd2Al3", "space_group": "P-3m1", "share_of_atoms": 0.25, "formation_energy_eV_per_atom": -0.804, "structure_is_from": "the Materials Project"}], "energy_above_that_mixture_meV_per_atom": 74}, "notes_on_the_results": {"notes": ["No lower state came from starting with parallel spins."]}, "run_times": {"relaxation_and_ground_state": ["The learned potential PET-MAD, first guess at the structure, which DFT may not use (20 atoms): 14 s on 4 vCPUs (AMD EPYC).", "r²SCAN single point, 2 runs (20 atoms): 23 s (120 k-points, light settings) and 32 s (36 k-points, spin-polarised) on 4 vCPUs (AMD EPYC).", "r²SCAN single point, 3 runs (20 atoms): from 18 s to 23 s (both of those: 120 k-points, spin-polarised, light settings) on 16 vCPUs (AMD EPYC), summing to 63 s.", "r²SCAN relaxation, 2 runs (20 atoms): 19 s (120 k-points, 5 steps) and 29 s (336 k-points, 4 steps) on 16 vCPUs.", "r²SCAN single point with band energies (20 atoms, 162 k-points, bands at 125 k-points): 31 s on 16 vCPUs (AMD EPYC).", "Together these used 42 vCPU-minutes."]}}